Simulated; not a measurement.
{"formula": "Y3CoIn", "space_group": "P-1", "property": "plasma frequency and Fermi velocity", "method": {"name": "r²SCAN", "program": "The DFT code and BoltzTraP2 26.3.1", "known_error": "In our tests on 28 metals, its plasma frequencies missed the measured ones by 13% in the median and were mostly too high, most of all in the magnets Fe and FeSn, at 1.7 and 2.6 times the measured."}, "notes": ["BoltzTraP2 interpolated the bands from 1684 irreducible k-points. The sums over the Fermi surface are at 300 K, without spin–orbit coupling. The plasma frequency is Drude's, unscreened. All electrons are taken to have one mean free path λ, which isn't calculated. Correlations that make electrons heavier are left out.", "These are the figures of the magnetic order that is given, and can change much with that order.", "The remaining notes are on the crystal's structure and ground state.", "r²SCAN puts the magnetic metals Cr, Fe and Co too low in energy beside many of their compounds, so one that has been made can seem unstable, most of all where that element is among its competing phases.", "r²SCAN can give a metal moments that are too large, or that the real one lacks, and can choose the wrong order."], "caution": "The crystal's structure or ground state is in some doubt; see the notes after the results.", "structure": {"cell": {"a": 5.467, "b": 6.409, "c": 8.585, "alpha": 71.66, "beta": 78.92, "gamma": 66.35}, "sites": [["Y", "2i", 0.0232, 0.1709, 0.118], ["Y", "2i", 0.3643, 0.4785, 0.2197], ["Y", "2i", 0.3684, 0.17, 0.6773], ["Co", "2i", 0.4509, 0.8543, 0.9793], ["In", "2i", 0.1115, 0.7412, 0.5276]], "relaxed_in": "r²SCAN", "starting_structure": "a calculated one from the Alexandria database"}, "values": {"plasma_frequency_eV": 1.69, "rms_fermi_velocity_1e5_m_per_s": 2.18, "resistivity_times_mean_free_path_1e-16_ohm_m2": 40.6, "lowest_plasma_frequency_eV": 1.18, "highest_plasma_frequency_eV": 2.15, "resistivity_times_mean_free_path_along_best_axis_1e-16_ohm_m2": 26.5, "resistivity_times_mean_free_path_along_worst_axis_1e-16_ohm_m2": 73.8}, "ground_state": {"method": "r²SCAN", "program": "dft", "energy_above_hull_meV_per_atom": 99, "magnetic_order": "antiferromagnetic"}, "notes_on_the_results": {"notes": ["The plasma frequency is 2.15 eV at 13° from the normal to the ac plane, 1.58 at 14° from a and 1.18 at 13° from c, with a root mean square of 1.69. On their own k-mesh, these sums have 0.60 states per eV and atom at the Fermi level.", "The resistivity times λ is 26.5 × 10⁻¹⁶ Ω m² at 14° from the normal to the ac plane, 44.4 at 16° from a and 73.8 at 15° from c, with a harmonic mean of 40.6.", "The remaining notes are on the crystal's structure and ground state.", "Against the structure on which the magnetic orders were first compared, the lowest one's relaxation strains the crystal by up to 1.0% and shifts atoms by up to 0.08 Å."]}, "run_times": {"this_property": ["r²SCAN single point with band energies, 11 runs (20 atoms, 192 k-points, spin-polarised): from 2.2 min (bands at 212 k-points) to 3.7 min (bands at 421 k-points) on 16 vCPUs (AMD EPYC), summing to 35 min.", "BoltzTraP2, band interpolation and Boltzmann transport, 4 runs (20 atoms, 22 bands): from 4 s (86 irreducible k-points) to 13 s (1,684 irreducible k-points) on 4 vCPUs (Intel Xeon), summing to 26 s.", "Together these used 9.3 vCPU-hours."]}}